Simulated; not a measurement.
{"formula": "Ca4Bi6O13", "space_group": "Amm2", "property": "electronic permittivity and Born charges", "method": {"name": "HSE06 perturbation theory, with the ions held, on the structure from r²SCAN", "program": "dft", "known_error": "In our tests of HSE06 on 19 crystals without moments, the electronic permittivity was typically 2% from the measured one, and at worst 35% too low."}, "notes": ["The indices and the reflectance, at normal incidence, hold well below the gap and above the vibrations, and the polarisability is by Clausius and Mossotti's relation. A single permittivity is a mean over directions, and the single index and the reflectance follow from the mean electronic permittivity. The principal indices are listed lowest first, and the birefringence is their spread.", "Tensors have x along a and y in the plane of a and b, and a Born tensor is that of the atom at its site's listed position, with a row for each direction of the field. An element's sites are numbered in the structure's order.", "The structure's stability wasn't tested in HSE06.", "The values leave out spin–orbit coupling.", "The remaining notes are on the crystal's structure and ground state.", "With spin–orbit coupling a gap in r²SCAN is usually too narrow, so it needn't be nearer the real one than the gap without."], "caution": "Some of these results are doubtful; see the notes after them.", "values": {"electronic_permittivity": 4.72, "refractive_index": 2.17, "principal_refractive_indices": [2.104, 2.107, 2.301], "birefringence": 0.197, "reflectance_below_the_gap": 0.137, "electronic_polarisability_Å3_per_formula_unit": 49.5, "electronic_permittivity_tensor": [[5.29, 0, 0], [0, 4.43, 0], [0, 0, 4.44]], "born_charges_e": [{"site": "Ca", "mean": 2.5, "tensor": [[2.1, -0.04, 0], [-0.01, 2.88, 0.44], [0.02, 0.08, 2.53]]}, {"site": "Bi1", "mean": 3.4, "tensor": [[3.29, 0, -0.74], [0, 3.62, 0], [-0.48, 0, 3.28]]}, {"site": "Bi2", "mean": 3.79, "tensor": [[5.18, 0, 0], [0, 2.82, 0.01], [0, 0.3, 3.38]]}, {"site": "Bi3", "mean": 3.9, "tensor": [[5.5, 0, 0], [0, 2.76, -0.59], [0, -0.25, 3.44]]}, {"site": "O1", "mean": -2.95, "tensor": [[-5.7, 0, 0], [0, -1.25, 0], [0, 0, -1.91]]}, {"site": "O2", "mean": -2.22, "tensor": [[-1.96, 0, 0], [0, -2.7, -0.54], [0, -0.64, -1.99]]}, {"site": "O3", "mean": -2.19, "tensor": [[-1.95, 0, 0], [0, -2.77, -0.45], [0, -0.46, -1.85]]}, {"site": "O4", "mean": -2.66, "tensor": [[-3.48, -0.04, 0.08], [0.1, -2.16, 0.41], [0, 0.36, -2.35]]}, {"site": "O5", "mean": -2.45, "tensor": [[-2.22, -0.19, 0.35], [0.05, -2.28, 1.21], [0.1, 0.9, -2.84]]}]}, "structure": {"cell": {"a": 7.229, "b": 17.476, "c": 5.935}, "sites": [["Ca", "8f", 0.2469, 0.2147, 0], ["Bi", "4c", 0.2722, 0, 0.0705], ["Bi", "4d", 0, 0.1118, 0.5495], ["Bi", "4e", 0.5, 0.1137, 0.5578], ["O", "2a", 0, 0, 0.1677], ["O", "4d", 0, 0.217, 0.7157], ["O", "4e", 0.5, 0.2203, 0.7059], ["O", "8f", 0.2432, 0.1536, 0.3559], ["O", "8f", 0.267, 0.0895, 0.84]], "relaxed_in": "r²SCAN", "starting_structure": "a calculated one from the Alexandria database"}, "ground_state": {"method": "r²SCAN", "program": "dft", "energy_above_hull_meV_per_atom": 4, "magnetic_order": "none"}, "notes_on_the_results": {"notes": ["Those differ slightly, which adds to the error of any difference between the runs, and can by itself fail a check.", "The field's k-mesh was a little too coarse. So HSE06's response is corrected by two thirds of the change that r²SCAN shows from that mesh to a converged one, since HSE06's electronic permittivity changed by about that share in our tests. Uncorrected, the mean electronic permittivity is 4.66.", "The remaining notes are on the crystal's structure and ground state.", "Without spin–orbit coupling, a wide gap in r²SCAN of an oxide of Bi is typically within about 10% of the measured edge of absorption."]}, "run_times": {"this_property": ["HSE06 single point (23 atoms, 15 k-points): 21 s on 16 vCPUs (AMD EPYC).", "HSE06 DFPT permittivity and Born charges with their ground state (23 atoms, 15 k-points): 9.9 min on 32 vCPUs (Intel Xeon).", "r²SCAN DFPT permittivity and Born charges with their ground state (23 atoms, 15 k-points): 59 s on 16 vCPUs (AMD EPYC).", "r²SCAN DFPT permittivity and Born charges with their ground state (23 atoms, 48 k-points, 162-point k-mesh for the density and further k-points of its own for the field's response): 84 s on 16 vCPUs (AMD EPYC).", "Together these used 6.0 vCPU-hours."]}}